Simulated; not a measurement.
{"property": "adsorption energy", "adsorbate": "H2S", "adsorbate_name": "hydrogen sulfide", "adsorbate_formula": "H2S", "surface": "Ru(0001), with a full layer of H in fcc hollows", "series": ["Adsorption of the hydrides of Si, P, S and Cl on Ru(0001), with a full layer of H in fcc hollows, changing the element", "Adsorption of the hydrides of group 16 on Ru(0001), with a full layer of H in fcc hollows, changing the element", "Adsorption of H2S and the thiols, RSH, on Ru(0001), with a full layer of H in fcc hollows, changing the group R", "Adsorption of H2S on Ru(0001), changing how the surface is ended"], "definition": "The energy of the slab with one adsorbate, less those of the relaxed clean slab and the free adsorbate, so that a negative one means binding. It has no zero-point, thermal or spin–orbit term.", "method": "Plane-wave PAW DFT, with a dipole correction and Gaussian smearing of 0.2 eV, extrapolated to none. r²SCAN+rVV10 relaxed the slabs at a cutoff of 570 eV with a shifted 2×2 mesh, and their energies are single points with a shifted 3×3 mesh. rev-vdW-DF2 and vdW-DF2 each relaxed the lowest structure and its references again, with no search of its own (so a looser form may be lower in it) and with the slab scaled to its own lattice, at 510 eV (570 for vdW-DF2). The free adsorbate is in a box, at Γ with 0.01 eV of smearing. The DFT code's cutoffs are the middle of a smooth edge, and its single points have its search for lower electronic states. The slab's runs have no spin.", "slab": "The slab was cut from the bulk crystal, with 4 atomic layers. The lowest 2 are held at the bulk's places. Its cell has 64 Ru and 16 H, and one adsorbate on one side, which is 0.99 per nm².", "search": "The learned potential PET-MAD with D3 and another learned potential proposed poses from 208 starts and 24 further moves. DFT took a few steps in 10 trials, and went on to relax 4. The search was for the whole molecule, and didn't look for its reactions, whose products may lie much lower. Starts were put in contact, so a barrier may lie between the gas and a structure here.", "known_errors": "This sort of face wasn't checked against measurements. On others r²SCAN+rVV10 mostly bound small adsorbates too strongly, with mean errors of 23% for atoms, radicals and CO on bare metals, 31% for other molecules there and 41% on bare conducting compounds. Against the RPA on its own structures, on Cu, Ru, Mo and TiN, r²SCAN+rVV10 bound molecules more strongly by 0.42 eV on average (44%, in 38 cases), and atoms and radicals by 0.45 eV (12%, in 17). rev-vdW-DF2 did so by 21% and 13%. In 70 random cases, two searches that were at least as thorough as this one differed by over 0.05 eV in five (by up to 1.2 eV, or about 50%), and in a sixth only one of them found a minimum with the molecule whole. So a lower structure is missed in a few per cent or more. In 25 cases, 1.3 to 2 times the area moved the energy by 0.02 eV on average (1%), and 0.19 at most. On ten metallic faces two more held layers moved CO's and O's energies by 0.06 eV on average (2%), and by 0.13 at most.", "adsorption_energy_eV": {"r²SCAN+rVV10": -0.21, "rev-vdW-DF2": -0.18, "vdW-DF2": -0.17}, "agreement": "The 3 functionals agree on the sign. They span 0.04 eV, or 19% of r²SCAN+rVV10's value.", "in_r²SCAN+rVV10": {"geometry": {"about": "A bond here is a distance within 0.4 Å of the sum of two covalent radii, or 0.3 Å with H.", "binding": "No atom of it is within bonding distance of the surface, and it has no ordinary hydrogen bond.", "pair_that_comes_nearest_to_a_bond_ang": {"adsorbate S to surface Ru": 3.84}, "height_of_its_lowest_S_over_the_outermost_Ru_ang": 3.84, "its_most_changed_bonds_free_and_adsorbed_ang": {"S–H": [[1.341, 1.343], [1.341, 1.343]]}, "largest_move_in_the_slab_but_for_H_ang": {"Ru": 0.01}, "shortest_distance_to_its_periodic_images_ang": 8.86}, "parts_of_the_energy_eV": {"straining_the_slab": 0.0, "straining_the_adsorbate": 0.0, "joining_the_two_in_those_shapes": -0.21}, "rVV10's_term_within_the_whole_eV": -0.14, "bader_charges_e": {"net_on_the_adsorbate's_atoms": 0.02}, "dipole_of_the_free_adsorbate_debye": 1.01, "work_function_clean_and_covered_eV": [5.08, 5.11], "d_band_centre_of_the_clean_site_from_the_fermi_level_eV": {"Ru": -1.82}, "vibrations": {"about": "Harmonic and unscaled. The slab is fixed. Modes against the surface are rough, and those under 100 cm⁻¹ aren't listed.", "free_per_cm": [2717, 2702, 1202], "adsorbed_per_cm": [2699, 2684, 1194, 143, 141], "change_of_zero_point_energy_on_adsorption_eV": 0.02}, "structure": {"about": "In Å, from the slab's nearest atom, with z along the outward normal.", "cell_ang": [[10.788, 0.0, 0.0], [-5.394, 9.343, 0.0], [0.0, 0.0, 24.0]], "adsorbate": ["S -0.01 -1.40 2.82", "H 0.95 -0.56 2.41", "H -0.98 -0.56 2.41"], "nearest_atoms_of_the_slab": ["H 0.00 0.00 0.00", "H -2.69 -0.04 0.02", "H 2.69 -0.04 0.02", "H -1.37 -2.38 0.01", "H 1.37 -2.38 0.01", "Ru -1.35 0.75 -1.02", "Ru 1.35 0.75 -1.02", "Ru 0.00 -1.59 -1.02", "H 1.35 2.30 0.01", "H -1.35 2.30 0.01"]}}, "as_the_other_functionals_relaxed_it": {"rev-vdW-DF2": {"lattice_longer_by_percent": 0.5, "distance_from_its_S_to_Ru_ang": 3.87}, "vdW-DF2": {"lattice_longer_by_percent": 3.6, "distance_from_its_S_to_Ru_ang": 4.1}}, "orbital_levels_from_the_vacuum_eV": {"about": "An empty level within 1.2 eV of the vacuum is left out.", "r²SCAN+rVV10": {"free_adsorbate": {"highest_filled": -6.54}}}, "runs_below": "They are those on the slab with its adsorbate, and any that ran out of memory. The references' had like inputs, and are left out with their warnings. The first steps were stopped after six on purpose, which the DFT code can call a failure.", "run_times": ["relaxations with a learned potential, and not DFT (83 atoms): 17 s on one shared H100.", "search for poses with the learned potential PET-MAD-S 1.6.0 and D3 (83 atoms): 611 s on 16 vCPUs (AMD EPYC).", "r²SCAN+rVV10 first steps from several poses in the DFT code, 3 runs (83 atoms): 380 to 754 s each on 8 vCPUs (AMD EPYC).", "r²SCAN+rVV10 relaxation, 3 runs (83 atoms): 63 to 171 s each on 8 vCPUs (AMD EPYC).", "r²SCAN+rVV10 forces at displaced structures, for vibrations, in the DFT code (83 atoms): 828 s on 8 vCPUs (AMD EPYC).", "r²SCAN+rVV10 single point, 2 runs (83 atoms): 353 to 572 s each on 8 vCPUs (AMD EPYC, Intel Xeon).", "rev-vdW-DF2 relaxation (83 atoms): 270 s on 8 vCPUs (AMD EPYC).", "rev-vdW-DF2 single point (83 atoms): 81 s on 8 vCPUs (AMD EPYC).", "vdW-DF2 relaxation (83 atoms): 230 s on 8 vCPUs (AMD EPYC).", "vdW-DF2 single point (83 atoms): 71 s on 8 vCPUs (AMD EPYC)."]}